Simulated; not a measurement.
{"film": "amorphous In–Hf–Zn oxide (In:Hf:Zn = 3:1:2)", "defect": "one added H", "series": "Added H atoms in amorphous In–Hf–Zn oxide (In:Hf:Zn = 3:1:2), from site to site", "method": "Plane-wave PAW DFT in our DFT code, at the one k-point (¼, ¼, ¼) and at the film's own fixed lattice. r²SCAN found the structures, with the middle of a smooth cutoff at 330 eV in the searches and then at 540 eV. HSE06, DD-PBE0 and HISS are single points at those structures, at 510 eV. DD-PBE0 has 1/ε∞ = 0.251 of exact exchange, by the film's calculated ε∞, and HISS is a double range-separated hybrid. An even number of electrons was relaxed without spin, and then tested for a lower magnetic state in r²SCAN, but in the hybrids only at saddles with a narrow gap. \"HSE06, relaxed\" is no single point, but has each structure converged again in HSE06. At each charge DFT relaxed starting structures about the site, and for a full shell that stayed there a learned potential proposed more. The lowest form at the site was taken, which needn't be the lowest in the cell. Where hops were searched, it then settled, step by step, into any lower minimum that it reaches with its electrons kept, either over less than 0.2 eV or, if that minimum is no hop away, by a way no higher than its lowest hop. Values are for the settled form unless they say otherwise. H was searched throughout one sphere, of radius 3.5 Å about an O, so its forms lie at different places. At +1 it's a hydroxyl. At −1 it was searched as H⁻ on metal, and separately as a hydroxyl beside two electrons that metals trap within 4.2 Å of the H, and a level takes the lower of those in each method unless it says otherwise. That second search mostly began by drawing two metals together as the O between them made way, or by making room for a lone pair on any Sn, Sb or Ge. It had no learned potential, hops or settling, so how fast its form arises is unknown, and charge 0 wasn't started from it. A formation energy has the Fermi level at the conduction edge, counts O from ½O₂ and H from ½H₂ at rest, and has Kumagai and Oba's correction for a charge's images. A level (q/q′) is the Fermi level at which those charges tie. Levels are counted from the same method's conduction edge in the perfect cell, with its atoms at rest, so a negative one is in the gap and a positive one in the band. That edge is at Γ, from a 2×2×2 mesh. Electrons that spread over more than a quarter of the atoms are the band's, and give no value. Atoms' shares and charges, lengths and harmonic wavenumbers are r²SCAN's. A free energy adds the ideal gas and three modes for each atom that comes or goes, and no other change in the film's vibrations or edges. To see whether the glass itself had relaxed, each full shell's form was undone, with any missing O put back in the best of up to 25 holes. A form one hop away wasn't, and may include such a gain. It's the end of one of the lowest few hops, and others may end lower. A metal counts as bonded to O and to H within 2.65 and 2.45 Å for In, 2.75 and 2.45 Å for Hf and 2.5 and 2.25 Å for Zn. A bond to O is broken or made if it passes that by 0.15 Å on both sides. Coordinates are in Å from the O, the vacant site, the H or the middle of two H.", "film's_making": "The film is modelled by 6 cubic and periodic cells of 145 atoms, with no surface and no hydrogen of their own. They're fully oxidised (In at +3, Hf at +4, Zn at +2), so no cation dopes them, and they have no carriers. A learned potential cooled each from a melt, at 30 K/ps from 1,900 to 700 K, at no pressure. Its cations began mixed at random, and cells so small can't show whether they would separate. 1 more of this film's cells was dropped for beginning to crystallise. r²SCAN relaxed the cells to zero pressure, though a cube keeps a shear stress, mostly of 1 to 2 GPa, and aged them: it put a vacancy (neutral, and +2) or a proton at each O, or a hydride beside each metal atom, relaxed, undid that and relaxed again, and kept forms that were over 0.04 eV lower with no O–O or metal–metal bond. A wider search can still find lower ones. A sputtered or ALD film isn't made so, and its structure may differ.", "known_errors": "A random sample of defects was repeated, across some tens of amorphous oxides of In or Sn with various other cations. At the same structures, 34 r²SCAN levels differed in VASP by 0.03 eV, and 70 formation energies by 0.05 (root mean squares; 2 and 4% of the gap). From each method's conduction edge, 136 levels lay on average 0.53 eV higher in r²SCAN than in the RPA with G₀W₀'s edge, and 0.38 higher in HSE06 (20 and 14% of G₀W₀'s gap). DD-PBE0's and HISS's differed from the RPA's by 2 and 4% of it (root mean squares), though their gaps are 19 and 23% wider. None of those was a one-electron level, or that of a hydroxyl's own search. At 16 sites in ten oxides with other cations than In, Ga and Zn, about 50% more starts were added to r²SCAN's search for a hydroxyl at −1. Fourteen kept their energy within 0.05 eV. One came out 0.09 eV higher, and one 0.74 lower, which lowers its level by about a third of r²SCAN's gap. The following tests are of the same methods in amorphous In–Ga–Zn oxides. At 34 sites r²SCAN's search was repeated with twice the effort and another seed. Of their 60 forms, 49 kept their energy within 0.05 eV. Seven came out lower, by up to 0.4 eV (about 30% of r²SCAN's gap), and four higher, by up to 0.75. Forms in five compositions were relaxed again in cells eight times as large, in r²SCAN at the lower cutoff and with no new search. Some bare vacancies then gave their electrons to the band, and fell by 0.4 to 1.5 eV (30% of r²SCAN's gap or more), so the small cell can hold forms that a film wouldn't. They were all three neutral ones whose filled level lay within 0.3 eV of the conduction edge, three of 13 from there to 0.7, and seven of nine at +1 within 0.6, but none of 13 deeper forms. With electrons kept at the defect, 39 levels moved by 0.05 eV (root mean square; 4% of that gap), and 81 formation energies by 0.06, but 20 others, in which more than five atoms move over 0.5 Å, by 0.18 (15%). Those tests were made before the hydroxyl was searched at −1. With about twice the starts its energy stayed within 0.05 eV at 17 of 24 sites, fell at six, by up to 0.3 eV (about 25% of r²SCAN's gap), and rose at one, by 0.4. A site then also starts from the whole cell's other minima, which lowered about one in eight, by a median of 0.3 eV and up to 1.2. Others may be missed by as much. In cells eight times as large, 20 forms with two electrons trapped beside one H were relaxed again too. Five of the nine whose filled level lay over r²SCAN's conduction edge or within 0.3 eV of it gave them to the band, but none of 11 deeper ones. With their electrons kept, their levels moved by 0.05 eV (root mean square; 3% of r²SCAN's gap). With the hydroxyl, 13 r²SCAN levels differed in VASP by 0.02 eV (2% of the gap), and 11 lay on average 0.57 eV over the RPA's, HSE06's 0.36 over, DD-PBE0's 0.04 under and HISS's 0.06 over (19, 12, 1 and 2% of G₀W₀'s gap). The correction for images puts its whole charge at the H, which by a model of two point charges lowers its level by about 0.02 eV.", "lab_check": "Nothing that this method gives for defects in this film has been checked against measurements. Against six measured amorphous oxides with Sn or Mg, HSE06's gaps were on average 31% too narrow, and HISS's and DD-PBE0's 12 and 15% off (root mean squares). What follows is of the same method in oxides of In, Ga and Zn alone. We found no measured thermodynamic level or formation energy of this defect in an amorphous film, so those and their trends with composition are unchecked. r²SCAN and HSE06 make H a shallow donor in crystalline ZnO, In₂O₃ and β-Ga₂O₃, as H or muonium is observed to be, while DD-PBE0 and HISS put its (+1/−1) level 0.3 eV under β-Ga₂O₃'s conduction edge. In dense amorphous InGaZnO₄ each method makes the lowest H⁺ stabler than the lowest H⁻ up to the conduction edge, in all eight cells, and in HSE06 no neutral atom was stable at any of 58 sites, as measured carriers and muons imply. A hydroxyl beside two trapped electrons, which was searched after that check, is stabler than the cell's lowest H⁺ at the edge in one of them in DD-PBE0 and HISS, and in none in r²SCAN or HSE06. With no bar set, H⁻'s filled level there (at the 50 or so sites where it stood out from the valence band) was on average 27% shallower in HSE06 than a measured state that grows with H but may be OH's, and 3 to 6% deeper in HISS and DD-PBE0. Five of hydrogen's harmonic wavenumbers in crystalline ZnO and In₂O₃ were 5.3% from measured ones in r²SCAN (root mean square, with the stretches' anharmonicity taken out), which just misses our bar of 5%. HSE06's gap of amorphous InGaZnO₄ is 21% under measured ones, and DD-PBE0's and HISS's are 8 to 9% over.", "cell": {"atoms": "In30 Hf10 Zn20 O85", "side_Å": 12.21, "film's_density_g/cm³": 7.16}, "site": "cell 5, site 66, an O that was chosen at random, apart from its cell's others", "cell's_gap_eV": {"r²SCAN": 1.5, "HSE06": 2.53, "DD-PBE0": 3.25, "HISS": 3.4, "HSE06, relaxed": 2.57}, "calculated_static_permittivity_in_the_correction": 17.2, "charges": [{"charge": "+1", "starting_structures": "55, of which 10 went to another place or bonding", "hydrogen_is": "a hydroxyl", "hydrogen": [{"nearest_O_Å": 0.969, "next_O_Å": 2.13, "between_those_O_Å": 2.75, "nearest_O's_metals": "Zn at 2.08 Å (6 O), In at 2.11 Å (6 O), In at 2.15 Å (6 O)", "Bader_charge_e": 0.57}], "from_the_chosen_site_Å": 3.01, "film's_change": {"furthest_move": "O by 0.25 Å"}, "atoms_within_3.5_Å_xyz": "H 0.00 0.00 0.00; O -0.05 0.31 0.92; O -1.38 -1.45 -0.73; In -0.98 -1.51 1.60; O 2.41 -0.10 -0.41; In -0.67 2.29 0.56; O -1.78 1.41 -1.02; Zn 1.90 0.24 1.65; O 1.10 -1.97 1.17; Zn -1.64 -0.16 -2.22; Hf 1.68 -2.18 -0.79; O 0.49 2.77 -1.12; O 1.58 2.37 1.44; In 2.39 1.87 -1.14; Zn -3.21 -0.89 -0.15; O 1.41 -1.32 -2.82; O -2.94 -0.42 1.80", "H's_wavenumbers_cm⁻¹": [3670, 1028, 616], "formation_energy_eV": {"r²SCAN": -0.41, "HSE06": -0.26, "DD-PBE0": 0.06, "HISS": 0.03, "HSE06, relaxed": -0.23}, "of_which_the_images'_correction_in_r²SCAN_eV": 0.1, "to_add_for_a_free_energy_eV": {"for its H, against 0.05 bar of H₂": {"100 °C": 0.44}}}, {"charge": "0", "searched_without": "any start from the hydroxyl beside trapped electrons, which with one electron may be a form too, and the lowest", "starting_structures": "2, of which 1 gave electrons to the conduction band", "hydrogen_is": "H on metal", "hydrogen": [{"nearest_O_Å": 2.263, "its_metals": "Zn at 1.80 Å (4 O), Zn at 1.82 Å (4 O)", "Bader_charge_e": -0.17}], "from_the_chosen_site_Å": 3.5, "film's_change": {"furthest_move": "Zn by 0.21 Å"}, "formation_energy_eV": {"r²SCAN": 2.02, "HSE06": 2.37, "DD-PBE0": 2.37, "HISS": 2.55}}, {"charge": "−1", "searched_as": "H⁻ on metal", "starting_structures": "45, of which 7 went to another place or bonding and 6 gave electrons to the conduction band", "hydrogen_is": "H on metal", "hydrogen": [{"nearest_O_Å": 2.429, "its_metals": "Zn at 1.65 Å (4 O), Zn at 1.78 Å (4 O)", "Bader_charge_e": -0.4}], "from_the_chosen_site_Å": 3.36, "film's_change": {"furthest_move": "O by 0.49 Å"}, "atoms_within_3.5_Å_xyz": "H 0.00 0.00 0.00; Zn 0.22 -1.29 -1.01; Zn 0.30 1.18 -1.29; O -1.06 -0.15 -2.18; O 2.22 -0.93 0.40; O 1.51 2.32 -0.08; In 2.21 0.86 1.46; O -2.54 1.21 0.26; O -0.91 -0.72 2.73; Zn -1.25 1.31 2.40; In -2.83 -0.44 -0.98; O 0.69 1.59 2.67; O -0.47 -3.10 -1.12; Zn 2.92 -0.59 -1.49; O 2.14 1.01 -2.39; O 1.72 -2.05 -2.09; O -0.62 2.86 -1.72; O -2.74 -1.94 0.62", "H's_wavenumbers_cm⁻¹": [1408, 1075, 769], "highest_filled_Kohn–Sham_level_with_over_8%_on_H,_where_near_or_over_the_valence_edge_eV": {"r²SCAN": -1.22, "HSE06": -2.15, "DD-PBE0": -2.85, "HISS": -2.91, "HSE06, relaxed": -2.22}, "formation_energy_eV": {"r²SCAN": 0.91, "HSE06": 0.82, "DD-PBE0": 0.49, "HISS": 0.51, "HSE06, relaxed": 0.78}, "of_which_the_images'_correction_in_r²SCAN_eV": 0.09, "to_add_for_a_free_energy_eV": {"for its H, against 0.05 bar of H₂": {"100 °C": 0.32, "250 °C": 0.44}}}, {"charge": "−1", "searched_as": "a hydroxyl beside two trapped electrons", "starting_structures": "97, of which 21 went to another place or bonding, 30 gave electrons to the conduction band and 9 trapped their charge elsewhere in the film", "hydrogen_is": "a hydroxyl", "hydrogen": [{"nearest_O_Å": 0.978, "next_O_Å": 1.86, "between_those_O_Å": 2.71, "nearest_O's_metals": "Zn at 1.98 Å (6 O), In at 2.10 Å (6 O), In at 2.27 Å (5 O)", "Bader_charge_e": 0.59}], "trapped_electrons": {"of_the_highest_filled_level": "Zn with 3 O has 17% (and gains 0.43 e), In with 5 O has 16% (and gains 0.54 e)", "closest_of_those_metals": "Zn–In at 2.59 Å, against 2.91 in the perfect film"}, "from_the_chosen_site_Å": 3.07, "film's_change": {"furthest_move": "O by 1.41 Å", "move_over_0.5_Å": "2 O and 1 Zn", "bonds_broken": "1 In–O and 3 Zn–O", "bonds_made": "1 In–O, 1 Hf–O and 1 Zn–O"}, "atoms_within_3.5_Å_xyz": "H 0.00 0.00 0.00; O 0.04 0.40 0.89; O -0.72 -1.39 -1.01; In -1.12 -1.46 1.46; O -1.92 1.31 -0.77; O 2.40 -0.06 -0.49; Zn 1.88 0.23 1.58; O 0.99 -1.98 1.10; In -0.60 2.37 0.52; Zn -1.55 -0.10 -2.21; Hf 1.48 -2.12 -0.89; Zn -2.99 -0.09 0.31; O 0.47 2.78 -1.22; O 1.62 2.47 1.35; In 2.40 1.88 -1.23", "H's_wavenumbers_cm⁻¹": [3452, 1084, 822], "trapped_electrons'_Kohn–Sham_level_eV": {"r²SCAN": -0.24, "HSE06": -0.74, "DD-PBE0": -1.4, "HISS": -1.14, "HSE06, relaxed": -0.87}, "formation_energy_eV": {"r²SCAN": 0.62, "HSE06": 0.48, "DD-PBE0": 0.16, "HISS": 0.33, "HSE06, relaxed": 0.43}, "of_which_the_images'_correction_in_r²SCAN_eV": 0.04, "to_add_for_a_free_energy_eV": {"for its H, against 0.05 bar of H₂": {"100 °C": 0.45}}, "relaxed_at_+1,_in_r²SCAN_at_the_lower_cutoff": {"over_the_form_given_at_+1_eV": 0.0, "film's_furthest_atom_from_its_first_place_Å": 0.25}}], "level_(+1/−1)_from_the_conduction_edge_eV": {"r²SCAN": 0.51, "HSE06": 0.37, "DD-PBE0": 0.05, "HISS": 0.15, "HSE06, relaxed": 0.33}, "that_level_with_each_form_at_−1_eV": {"searched as H⁻ on metal": {"r²SCAN": 0.66, "HSE06": 0.54, "DD-PBE0": 0.22, "HISS": 0.24, "HSE06, relaxed": 0.5}, "searched as a hydroxyl beside two trapped electrons": {"r²SCAN": 0.51, "HSE06": 0.37, "DD-PBE0": 0.05, "HISS": 0.15, "HSE06, relaxed": 0.33}}, "stable_charge_at_the_conduction_edge,_before_any_hop": {"r²SCAN": "+1", "HSE06": "+1", "DD-PBE0": "+1", "HISS": "+1", "HSE06, relaxed": "+1"}, "those_methods_agree_on_it": true, "notes": ["At charge 0, in relaxed HSE06, the electrons lie in the conduction band, so there is no value.", "At charge 0, the program warns of gap_may_close in relaxed HSE06.", "At charge 0, relaxing in HSE06 led to another structure, with a move of 2.2 Å, so that has no value.", "In the second form at −1, in r²SCAN, the highest filled level lies over the conduction edge or within 0.3 eV of it, so in a larger cell the band may take its electrons."], "note_on_the_runs": "A run of rough relaxations has up to four, with the time of all and the steps of the longest.", "run_times": ["rough r²SCAN relaxations of a search, in our DFT code, 58 runs (145 to 146 atoms): 59 to 1,591 s each on 4 vCPUs (AMD EPYC, Intel Xeon).", "relaxations with a learned potential, and not DFT, 2 runs (146 atoms): 6 to 7 s each on one shared H100.", "r²SCAN relaxation and single point, in our DFT code, 5 runs (145 to 146 atoms): 356 to 639 s each on 8 vCPUs (Intel Xeon).", "single points in HSE06, DD-PBE0, HISS, with the search for lower states, in our DFT code, 5 runs (145 to 146 atoms): 45 to 102 s each on one H100.", "HSE06 relaxation and single point, in our DFT code, 5 runs (145 to 146 atoms): 22 to 71 s each on one H100.", "r²SCAN force constants by finite differences, in our DFT code, 3 runs (146 atoms): 233 to 469 s each on 8 vCPUs (AMD EPYC, Intel Xeon).", "the molecule H₂ in each method, in our DFT code (2 atoms): 128 s on 8 vCPUs (AMD EPYC).", "single points in r²SCAN, HSE06, DD-PBE0, HISS, with the search for lower states, in our DFT code (145 atoms): 112 s on one H100.", "single points in HSE06, with the search for lower states, in our DFT code (145 atoms): 43 s on one H100."]}